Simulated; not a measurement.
{"formula": "Ba2HgS5", "space_group": "Pnma", "property": "an insulator's quasiparticle gap, as photoemission measures it", "method": {"name": "G₀W₀, starting from the crystal as relaxed in r²SCAN+rVV10", "program": "dft", "settings": {"start": "PBE"}, "as_run": ["G₀W₀ from PBE, by the DFT code, on the structure that r²SCAN+rVV10 relaxed in the DFT code, with the screening's full dependence on frequency and without spin–orbit coupling or phonons."], "by_quantity": ["band gap, least direct gap: G₀W₀ from PBE"], "in_general": "One step of many-body perturbation theory corrects a starting functional's band edges for screened exchange and correlation. Excitons, phonons and spin–orbit coupling, which usually lower absorption edges, are left out. Started from r²SCAN it averaged 0.1 eV above 24 simple solids' measured gaps, and started from HSE06 0.3, scattering by 0.2. From r²SCAN, shallow filled d levels left gaps too narrow, by 1.4 eV in CuCl and 0.5 in ZnO, probably partly because our basis is incomplete. The DFT code calculates the quasiparticle levels. Our own scripts extrapolate them in plane waves and k-points, interpolate the corrections onto the crystal's denser bands, and for heavy atoms may estimate spin–orbit coupling from its effect in r²SCAN.", "caveats": ["One step of GW depends on its start. From PBE it usually leaves gaps too narrow, most with shallow filled d levels, or where it more than doubles PBE's gap."]}, "notes": ["G₀W₀ from PBE, by the DFT code, on the structure that r²SCAN+rVV10 relaxed in the DFT code, with the screening's full dependence on frequency and without spin–orbit coupling or phonons."], "structure": {"cell": {"a": 12.203, "b": 8.611, "c": 8.334}, "sites": [["Ba", "8d", 0.1878, 0.0067, 0.1431], ["Hg", "4c", 0.4915, 0.25, 0.9845], ["S", "4c", 0.1771, 0.25, 0.4448], ["S", "4c", 0.3056, 0.25, 0.9097], ["S", "4c", 0.4725, 0.25, 0.4296], ["S", "8d", 0.068, 0.5499, 0.8024]], "relaxed_in": "r²SCAN+rVV10", "starting_structure": "a measured one from the Crystallography Open Database"}, "values": {"band_gap_by_G₀W₀_from_PBE_in_eV": 3.02, "least_direct_gap_by_G₀W₀_from_PBE_in_eV": 3.03, "excess_of_the_least_direct_gap_over_the_band_gap_by_G₀W₀_from_PBE_in_eV": 0.02}, "notes_on_the_results": {"notes": ["Band gap by G₀W₀: 3.02 eV, indirect, from the zone-boundary point k = (0, 0, 0.5) to a point near k = (0, 0, 0.4). At their nearest, the two edges' k-points lie 0.08 Å⁻¹ apart. The least direct gap is 3.03 eV, at the zone-boundary point k = (0, 0, 0.5). Here k is in the reciprocal axes of the conventional cell.", "In PBE, G₀W₀'s two edge states lie 1.67 eV apart. With bare exact exchange in place of PBE's exchange and correlation they would lie 8.5 eV apart, so screening takes back 5.5 eV. The quasiparticles' weights Z are 0.76 at the top and 0.78 at the bottom.", "Convergence: 8 k-points, with the screening and the empty bands cut off at 100 eV, give an unconverged 2.95 eV. Extrapolating the mesh, from 4 and 8 points, changes that by 0.00 eV. Extrapolating the basis, by runs with harder PAW files and cutoffs of up to 260 eV on a coarser mesh, and by a remainder that is fitted to higher cutoffs in small cells, changes it by +0.08 eV. The numerical error is about ±0.06 eV, mostly from the basis.", "Spin–orbit coupling changes r²SCAN's gap by under 0.02 eV."], "on_the_method": {"caveats": ["The numerical error is about ±0.06 eV, mostly from the basis."], "uncertainty_of_the_calculation": {"band gap": "0.06 eV"}}}, "run_times": {"this_calculation": ["G₀W₀@PBE quasiparticle energies with their ground state, 3 runs (32 atoms): from 2.5 min (1 k-point, 2,279 bands, 105 eV screening cutoff) to 21 min (4 k-points, 2,128 bands, 100 eV screening cutoff) on 16 vCPUs, summing to 40 min.", "G₀W₀@PBE quasiparticle energies with their ground state, 2 runs (32 atoms): 28 min (8 k-points, 2,128 bands, 100 eV screening cutoff) and 36 min (1 k-point, 8,476 bands, 260 eV screening cutoff) on 60 vCPUs (AMD EPYC).", "G₀W₀@PBE quasiparticle energies with their ground state (32 atoms, 1 k-point, 2,128 bands, 100 eV screening cutoff): 8.0 min on 4 vCPUs (Intel Xeon).", "r²SCAN+rVV10 single point with band energies (32 atoms, 18 k-points, bands at 1 k-point): 10 s on 16 vCPUs (Intel Xeon).", "r²SCAN single point (32 atoms, 18 k-points): 36 s on 4 vCPUs (Intel Xeon).", "r²SCAN single point (32 atoms, 75 k-points): 15 s on 16 vCPUs (AMD EPYC).", "r²SCAN single point with band energies, 3 runs (32 atoms, 18 k-points): from 10 s (bands at 10 k-points) to 35 s (bands at 48 k-points) on 16 vCPUs, summing to 55 s.", "r²SCAN single point with band energies (32 atoms, 18 k-points, bands at 1 k-point): 32 s on 4 vCPUs (Intel Xeon).", "r²SCAN+SOC single point with band energies (32 atoms, 18 k-points, with a search for the band edges over many further k-points): 51 s on 16 vCPUs (AMD EPYC).", "Together these used 75 vCPU-hours."]}}